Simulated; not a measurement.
{"formula": "FeGe", "space_group": "P2_13", "property": "surface energy and work function", "of": {"face": "(1 1 1)", "terminations": ["half a plane of Fe, with Ge at 0.60 Å beneath it as cut", "half a plane of Fe, with Ge at 0.33 Å beneath it as cut"]}, "method": {"name": "r²SCAN on a slab", "program": "dft", "known_error": "In our r²SCAN tests on four faces of Fe and Ni, work functions were 0.25 to 1.0 eV too low, and Fe's mean surface energy matched measurement; other magnets' are untested."}, "notes": ["The slab was started in the crystal's magnetic order, and no other was tried at the face.", "The surface stress is rough: in our test on one face of a metal, it went from 0.8 to 1.9 N/m with the mesh and the thickness.", "The moments are sizes, for each element's outermost atoms, however deep those lie. Each is within a sphere whose radius is about 0.4 of its atom's shortest bond, so a change in that bond at the face changes the value by that alone.", "The cut leaves half of one plane on each side, and a face that ends in a whole plane can have very different values.", "The cut breaks 32.4 Fe–Ge (2.40 to 2.69 Å), 15.5 Fe–Fe (2.77 to 2.97 Å) and 5.2 Ge–Ge (2.81 Å) bonds per nm², for the two new faces together.", "The slab's two sides differ, so its energy and stress are their means, and any pair of numbers is in the order of the terminations.", "The slab is bare and stoichiometric. A learned potential (PET-OMat) chose its cut and starting positions, from which r²SCAN relaxed it, with its middle held. A reconstruction may have been missed, and no other thickness was tried.", "The remaining notes are on the crystal's structure and ground state.", "A real form can lie above another if it is made at high pressure or temperature. DFT can also misrank two forms, as r²SCAN puts rutile above anatase, and hcp Co above bcc.", "r²SCAN puts the magnetic metals Cr, Fe and Co too low in energy beside many of their compounds, so one that has been made can seem unstable, most of all where that element is among its competing phases.", "r²SCAN can give a metal moments that are too large, or that the real one lacks, and can choose the wrong order."], "caution": "Some of these results are doubtful; see the notes after them.", "values": {"mean_surface_energy_J_per_m2": 1.25, "work_function_eV": [4.45, 4.45], "mean_tensile_surface_stress_averaged_over_directions_N_per_m": 1.6, "outer_atoms_move_out_from_slab_middle_A": [{"Fe": -0.18}, {"Fe": 0.03}], "moment_within_spheres_of_topmost_atoms_μB": [{"Fe": 2.6}, {"Fe": 2.77}], "their_moment_within_spheres_in_the_crystal_μB": [{"Fe": 2.26}, {"Fe": 2.26}]}, "structure": {"cell": {"a": 4.723}, "sites": [["Fe", "4a", 0.1146, 0.1146, 0.1146], ["Ge", "4a", 0.4074, 0.4074, 0.4074]], "relaxed_in": "r²SCAN", "starting_structure": "a measured one from the Crystallography Open Database", "slab": {"atoms": 64, "thickness_A": 10.9, "surface_cell": {"a": 6.73, "b": 11.47, "gamma": 90.3}}}, "ground_state": {"method": "r²SCAN", "program": "dft", "energy_above_hull_meV_per_atom": 164, "magnetic_order": "antiferromagnetic"}, "notes_on_the_results": {"notes": ["Relaxing forms new Fe–Ge bonds of 2.40 Å in place of severed ones.", "It moves Ge atoms by up to 1.7 Å, so the values are of a face that has rearranged, and may no longer end as it was cut.", "Another cut of this face gives 1.27 J/m², as the mean of its two sides.", "The remaining notes are on the crystal's structure and ground state.", "Another structure of this formula, one from the Materials Project in space group P6/mmm, lies 105 meV per atom below the crystal.", "In its magnetic order, a distortion strains the crystal by up to 1.7% and shifts atoms by up to 0.09 Å, which is averaged out in the structure that is given."]}, "run_times": {"this_property": ["The learned potential PET-OMat, first guess at the structure, which DFT may not use (8 atoms): 10 s on 4 vCPUs (AMD EPYC).", "The learned potential PET-OMat, screening and relaxations of candidate slabs, 4 runs (at most 96 atoms): from 45 s (1 face) to 2.3 min (8 faces) on 16 vCPUs, summing to 6.0 min.", "r²SCAN relaxation in a fixed cell, 4 runs (spin-polarised, cell with vacuum): from 12 min (24 atoms, 64 k-points, 7 steps) to 2.0 h (64 atoms, 24 k-points, 6 steps) on 16 vCPUs (AMD EPYC), summing to 3.8 h.", "r²SCAN single point, 7 runs (spin-polarised): from 3.3 min (8 atoms, 2,160 k-points) to 27 min (16 atoms, 1,080 k-points) on 16 vCPUs (AMD EPYC), summing to 78 min.", "r²SCAN single point (64 atoms, 45 k-points, spin-polarised, cell with vacuum): 38 min on 32 vCPUs (AMD EPYC).", "Together these used 104 vCPU-hours.", "These runs were for 4 cuts of its faces together."]}}